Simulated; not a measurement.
{"formula": "V3Fe5", "space_group": "Im-3m", "property": "magnetocrystalline anisotropy and orbital moments", "method": {"name": "r²SCAN with spin–orbit coupling, by second variation with a local stand-in for r²SCAN's exchange–correlation kernel in the spins' response", "program": "dft", "known_error": "We haven't tested its orbital moments against measurements."}, "notes": ["Orbital moments are means over a site's atoms, within atomic spheres, in second variation, and positive where parallel to the atom's spin.", "The finest k-mesh has 512 points, with 65 empty bands and a smearing of 0.1 eV.", "The remaining notes are on the crystal's structure and ground state.", "r²SCAN puts the magnetic metals Cr, Fe and Co too low in energy beside many of their compounds, so one that has been made can seem unstable, most of all where that element is among its competing phases.", "r²SCAN can give a metal moments that are too large, or that the real one lacks, and can choose the wrong order."], "caution": "The crystal's structure or ground state is in some doubt; see the notes after the results.", "values": {"anisotropy_constant_MJ_per_m3": null, "spin_magnetisation_T": 0.78, "orbital_moments_μB": {"spins along a": {"V": -0.023, "Fe1": 0.045, "Fe2": 0.039}}}, "structure": {"cell": {"a": 5.799}, "sites": [["V", "6b", 0, 0.5, 0.5], ["Fe", "2a", 0, 0, 0], ["Fe", "8c", 0.25, 0.25, 0.25]], "relaxed_in": "r²SCAN", "starting_structure": "a calculated one from the Alexandria database"}, "ground_state": {"method": "r²SCAN", "program": "dft", "energy_above_hull_meV_per_atom": 61, "magnetic_order": "ferrimagnetic"}, "notes_on_the_results": {"notes": ["In the calculated order, spins are opposed in all of the Fe2–V pairs at 2.51 Å and in all of the Fe1–V pairs at 2.90 Å. An element's sites are numbered as they come in the structure. The real crystal's pattern can be another.", "Spin–orbit coupling is added to the collinear state by second variation. In r²SCAN the spin moments within atomic spheres are V −1.35, Fe1 2.64, Fe2 2.34 μB.", "The crystal and its order are cubic, so to second order in the coupling no direction is favoured. The fourth-order constant that is left isn't calculated. In a metal it is usually some hundredths of a MJ/m³, but can be much more where an atom has a large orbital moment.", "The remaining notes are on the crystal's structure and ground state.", "Another structure of this formula, one from Alexandria in space group Cmmm, lies 14 meV per atom below the crystal."]}, "run_times": {"this_property": ["r²SCAN single point with force-theorem magnetic anisotropy (8 atoms, 8×8×8 k-mesh, spin-polarised): 30 s on 4 vCPUs (AMD EPYC)."]}}